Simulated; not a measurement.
{"material": "amorphous SiO₂/largely crystalline HfO₂ with an oxide layer of 50% Ba and 50% Pa", "family": "dipole layers between amorphous silica and largely crystalline hafnia", "design": {"dopant": "Ba", "codopant": "Pa", "share": 50}, "added_cations_1e14_per_cm2": {"Ba": 3.63, "Pa": 3.63}, "method": "Learned potentials made this structure. NEP89 quenched the two films, and PET-MAD relaxed them, and then, with every mass set to 25 u, melted the middle of the stack at 5000 K, held it at 3200 K for 4.5 ps, cooled it to 1400 K in 9 ps and then to 100 K, and relaxed it. r²SCAN at 500 eV (PAW, Γ point, dipole correction) then relaxed it for up to 12 steps, towards 0.12 eV/Å. Atoms tagged 0 stayed where the potentials put them, and those tagged 2 moved as one body. The undoped stacks' and crystalline oxides' values were calculated beforehand in the DFT code, with the same PAW files. A threshold shift is the vacuum step of a blank, which is the same stack with a layer of HfO₂, less this stack's.", "check_against_measurements": "This method missed its check: for six elements, differences between mean shifts were 0.32 V off, where 0.25 was allowed and predicting no change gives 0.44. That supports a large change's direction, and not its size. The other quantities are unchecked. No measured shift was compared for Ba. No measured shift was compared for Pa.", "limits": "There is no silicon channel, gate metal or fixed charge, and the layer was put at the interface by hand. The potentials have no explicit long-range electrostatics. PET-MAD's energies favour large dipoles more than r²SCAN's do, so it probably exaggerates differences between layers. The slab's free faces can set its gap. The melt's height is fixed by an assumed volume for each oxide, which the added thickness mostly repeats.", "note": "This is one small glass. Its step scatters from glass to glass by 0.6 to 1.2 V, depending on the layer, so only the mean of many is a prediction. A state's shares are as the DFT code divides it among the atoms, and another division would give other shares.", "zero_of_the_shifts": "The blank only adds HfO₂ to HfO₂, which should shift nothing, yet its vacuum step lies 0.26 ± 0.05 V from that of the stack with no layer, for an unknown cause. So the zero of these shifts is unsure by about that much, and those from the blank were mostly more negative than the measured ones.", "threshold_shift_of_all_cells_V": {"mean": -0.665, "standard_error": 0.073, "cells": 128, "mean_from_the_stack_with_no_layer": -0.401}, "r2SCAN": {"vacuum_step_hafnia_less_silica_eV": -0.966, "slab_gap_eV": 2.857, "highest_filled_state_shares": {"Si": 0.02, "O": 0.91, "Hf": 0.01, "Ba": 0.01, "Pa": 0.05}, "lowest_empty_state_shares": {"Si": 0.0, "O": 0.12, "Hf": 0.02, "Ba": 0.01, "Pa": 0.86}, "threshold_shift_V": -0.635, "largest_force_left_eV_per_angstrom": 0.675, "dopants": {"Ba": {"effective_coordination_number": 5.15, "oxygen_bond_angstrom": 2.673, "share_of_its_oxygens_on_Si": 0.5, "share_of_its_oxygens_on_Hf": 0.33}, "Pa": {"effective_coordination_number": 4.79, "oxygen_bond_angstrom": 2.137, "share_of_its_oxygens_on_Si": 0.17, "share_of_its_oxygens_on_Hf": 0.61}}, "Si_O_Si_bridges": 44, "oxygens_on_one_Si": 9, "O_O_bonds": 0}, "structure_from_the_learned_potentials": {"cell_angstrom": [10.5, 10.5, 30.0], "elements": "Si Si Si Si O Si O O O O O O O O Si O Si O O O O Si Si O Si O Si Si O Si O Si O O Si O O Si Si O Si O O O Si O Si O O O O O O O O Si O O O Si O O O O O O Si O O O Si O O O O Hf Hf Hf O O Hf O Hf O Hf O O Hf O O Hf Hf O O Hf Hf O O Hf Hf O O O O Hf O O Hf O Hf O O Hf O O O O O O O Hf O O O O Hf Hf O O O O O Hf Hf O O O O O O O O Hf Hf O O O O O Ba Pa Ba Pa O O O Pa O Ba O Pa O O O O Ba", "tags": "1011010101001010100110011001000000101001000111001101111100101101010111101222222221111221111221211111112211122121212122121112112122111222121222221111111111111111111111", "positions_angstrom": [[5.661, 1.306, 10.716], [0.029, 0.477, 6.368], [9.613, 0.311, 17.188], [1.307, 0.992, 9.973], [0.359, 4.674, 5.729], [9.456, 2.414, 11.08], [9.82, 3.483, 7.751], [9.313, 1.014, 11.906], [0.684, 6.24, 7.939], [6.968, 0.947, 11.518], [0.181, 1.954, 5.717], [3.672, 9.9, 8.021], [0.011, 7.401, 10.255], [10.15, 7.222, 5.74], [4.691, 3.936, 9.639], [7.643, 7.976, 5.818], [10.348, 6.09, 9.316], [6.54, 6.491, 7.616], [8.519, 3.264, 5.448], [5.57, 0.218, 9.495], [2.258, 6.607, 11.453], [5.299, 6.483, 8.628], [2.772, 0.63, 7.419], [0.284, 9.626, 17.225], [8.181, 10.372, 11.535], [7.267, 3.893, 7.671], [9.726, 9.904, 8.889], [2.948, 5.149, 11.833], [4.418, 3.445, 8.12], [9.18, 8.419, 6.245], [9.658, 9.838, 5.569], [4.358, 3.107, 6.55], [4.987, 6.878, 5.538], [2.139, 1.494, 8.647], [0.257, 4.707, 11.901], [1.559, 10.446, 6.577], [3.508, 9.753, 13.245], [0.732, 6.16, 6.309], [6.57, 6.749, 6.028], [5.232, 7.998, 9.267], [3.713, 6.039, 6.2], [9.44, 8.628, 7.864], [3.912, 6.239, 7.804], [5.675, 2.831, 10.243], [4.544, 9.476, 9.304], [4.058, 5.432, 12.933], [8.556, 4.02, 8.626], [9.779, 0.637, 7.813], [4.434, 1.178, 11.729], [10.391, 6.144, 12.545], [2.232, 6.563, 5.807], [0.288, 2.196, 10.209], [5.508, 5.361, 9.743], [7.764, 9.153, 12.49], [8.433, 3.094, 9.985], [0.766, 7.365, 11.748], [7.074, 5.351, 5.378], [8.817, 5.601, 8.949], [9.682, 3.546, 12.266], [9.993, 3.36, 6.14], [0.387, 4.867, 10.283], [2.003, 0.76, 11.412], [3.708, 4.437, 5.852], [0.663, 10.037, 9.612], [3.584, 1.677, 6.461], [1.709, 4.275, 12.528], [7.146, 3.866, 6.046], [3.377, 4.249, 10.528], [3.682, 9.371, 10.679], [8.548, 9.93, 9.993], [3.349, 10.486, 11.862], [5.812, 2.971, 5.816], [0.643, 0.411, 20.976], [0.716, 6.725, 24.57], [7.72, 6.725, 24.562], [4.219, 0.106, 23.092], [5.968, 2.771, 24.192], [7.719, 0.108, 23.094], [5.969, 4.241, 22.8], [9.471, 6.77, 22.607], [9.468, 2.77, 24.199], [6.026, 5.579, 19.051], [4.0, 9.798, 19.084], [7.644, 4.964, 17.196], [0.763, 9.639, 19.364], [5.97, 6.769, 22.607], [9.47, 4.241, 22.808], [6.474, 6.539, 17.019], [2.36, 0.497, 19.06], [4.187, 5.712, 20.937], [7.718, 9.545, 19.218], [7.719, 5.356, 23.089], [7.715, 3.918, 24.62], [0.77, 8.147, 20.775], [0.719, 5.358, 23.095], [7.781, 4.359, 19.186], [6.457, 8.051, 18.44], [9.545, 5.866, 18.968], [0.692, 4.418, 19.209], [2.457, 1.89, 20.504], [6.922, 2.429, 15.836], [9.394, 9.958, 14.733], [2.466, 1.522, 22.61], [2.468, 9.494, 22.808], [9.469, 1.863, 20.515], [2.287, 5.789, 18.849], [2.292, 3.195, 18.844], [0.717, 0.108, 23.095], [5.971, 1.518, 22.609], [5.961, 6.969, 20.498], [2.465, 6.772, 22.611], [10.069, 1.568, 16.38], [4.219, 5.357, 23.091], [9.476, 3.254, 18.921], [4.22, 6.723, 24.565], [5.982, 0.26, 19.009], [9.468, 9.493, 22.803], [4.22, 3.916, 24.618], [4.193, 0.406, 20.902], [5.97, 9.49, 22.803], [6.008, 1.743, 20.466], [7.774, 0.357, 20.878], [9.497, 8.447, 19.02], [0.718, 1.476, 24.57], [7.703, 2.902, 20.752], [9.47, 7.07, 20.587], [2.469, 2.77, 24.195], [6.269, 7.444, 15.166], [7.717, 9.167, 24.62], [0.716, 9.168, 24.62], [8.673, 7.346, 16.263], [2.369, 8.464, 18.843], [2.541, 6.998, 20.434], [2.468, 8.02, 24.196], [4.219, 9.165, 24.619], [0.719, 3.918, 24.622], [6.227, 2.937, 18.71], [7.719, 1.475, 24.569], [4.361, 8.196, 20.349], [4.218, 1.474, 24.564], [2.469, 4.243, 22.806], [9.468, 1.521, 22.613], [5.969, 8.019, 24.192], [9.468, 8.019, 24.193], [7.79, 5.613, 20.913], [0.487, 4.984, 16.987], [0.719, 5.618, 20.936], [4.276, 10.302, 17.124], [8.05, 10.202, 17.124], [2.784, 5.076, 15.266], [4.247, 4.201, 18.538], [9.118, 3.607, 15.485], [5.716, 1.193, 16.62], [4.279, 2.899, 20.435], [6.176, 10.356, 14.972], [4.183, 2.919, 16.885], [7.762, 8.989, 14.876], [9.543, 0.533, 18.897], [1.454, 9.883, 14.722], [7.651, 8.169, 20.749], [0.074, 7.065, 17.142], [0.825, 8.676, 12.567], [1.352, 7.316, 15.67], [4.644, 5.683, 16.918], [0.699, 2.95, 20.762], [5.061, 7.792, 12.646]]}, "structure_after_r2SCAN": {"cell_angstrom": [10.5, 10.5, 30.0], "elements": "Si Si Si Si O Si O O O O O O O O Si O Si O O O O Si Si O Si O Si Si O Si O Si O O Si O O Si Si O Si O O O Si O Si O O O O O O O O Si O O O Si O O O O O O Si O O O Si O O O O Hf Hf Hf O O Hf O Hf O Hf O O Hf O O Hf Hf O O Hf Hf O O Hf Hf O O O O Hf O O Hf O Hf O O Hf O O O O O O O Hf O O O O Hf Hf O O O O O Hf Hf O O O O O O O O Hf Hf O O O O O Ba Pa Ba Pa O O O Pa O Ba O Pa O O O O Ba", "tags": "1011010101001010100110011001000000101001000111001101111100101101010111101222222221111221111221211111112211122121212122121112112122111222121222221111111111111111111111", "positions_angstrom": [[5.707, 1.272, 10.583], [0.029, 0.477, 6.368], [9.812, -0.406, 16.603], [1.295, 0.971, 9.954], [0.359, 4.674, 5.729], [9.443, 2.469, 11.078], [9.82, 3.483, 7.751], [9.074, 1.154, 11.943], [0.684, 6.24, 7.939], [6.712, 0.56, 11.587], [0.181, 1.954, 5.717], [3.672, 9.9, 8.021], [0.082, 7.398, 10.235], [10.15, 7.222, 5.74], [4.838, 3.878, 9.611], [7.643, 7.976, 5.818], [10.351, 6.086, 9.306], [6.54, 6.491, 7.616], [8.519, 3.264, 5.448], [5.639, 0.227, 9.332], [2.388, 6.492, 11.212], [5.299, 6.483, 8.628], [2.772, 0.63, 7.419], [0.508, 8.932, 16.91], [8.164, 10.343, 11.533], [7.267, 3.893, 7.671], [9.726, 9.904, 8.889], [3.073, 5.087, 11.711], [4.418, 3.445, 8.12], [9.18, 8.419, 6.245], [9.658, 9.838, 5.569], [4.358, 3.107, 6.55], [4.987, 6.878, 5.538], [2.139, 1.494, 8.647], [0.359, 4.716, 11.851], [1.559, 10.446, 6.577], [3.754, 10.159, 13.241], [0.732, 6.16, 6.309], [6.57, 6.749, 6.028], [5.225, 7.996, 9.255], [3.713, 6.039, 6.2], [9.44, 8.628, 7.864], [3.912, 6.239, 7.804], [5.913, 2.796, 10.132], [4.586, 9.488, 9.282], [4.148, 5.38, 12.833], [8.556, 4.02, 8.626], [9.779, 0.637, 7.813], [4.335, 1.396, 11.369], [10.586, 6.173, 12.487], [2.232, 6.563, 5.807], [0.229, 2.13, 10.203], [5.567, 5.345, 9.715], [8.134, 9.038, 12.438], [8.436, 3.146, 10.001], [0.989, 7.329, 11.636], [7.074, 5.351, 5.378], [8.817, 5.601, 8.949], [9.764, 3.582, 12.256], [9.993, 3.36, 6.14], [0.387, 4.838, 10.234], [1.978, 0.758, 11.395], [3.708, 4.437, 5.852], [0.67, 10.008, 9.596], [3.584, 1.677, 6.461], [1.811, 4.215, 12.396], [7.146, 3.866, 6.046], [3.518, 4.106, 10.499], [3.796, 9.454, 10.709], [8.55, 10.019, 9.976], [3.408, 10.65, 11.792], [5.812, 2.971, 5.816], [0.798, -0.222, 20.557], [0.886, 6.083, 24.136], [7.89, 6.083, 24.129], [4.389, -0.536, 22.658], [6.138, 2.128, 23.759], [7.889, -0.534, 22.66], [6.138, 3.599, 22.366], [9.641, 6.128, 22.173], [9.638, 2.128, 23.765], [6.183, 4.914, 18.652], [4.152, 9.127, 18.653], [7.818, 4.375, 16.785], [0.895, 8.994, 18.983], [6.14, 6.127, 22.173], [9.639, 3.599, 22.375], [6.562, 5.874, 16.65], [2.519, -0.177, 18.655], [4.346, 5.048, 20.492], [7.904, 8.902, 18.805], [7.889, 4.714, 22.656], [7.885, 3.276, 24.186], [0.935, 7.484, 20.371], [0.889, 4.716, 22.661], [7.946, 3.705, 18.768], [6.618, 7.396, 18.034], [9.803, 5.212, 18.513], [0.864, 3.729, 18.796], [2.621, 1.221, 20.086], [7.117, 1.677, 15.409], [9.743, 9.538, 14.91], [2.635, 0.879, 22.176], [2.638, 8.852, 22.375], [9.627, 1.185, 20.05], [2.468, 5.124, 18.423], [2.494, 2.535, 18.45], [0.887, -0.534, 22.662], [6.14, 0.876, 22.176], [6.133, 6.336, 20.077], [2.635, 6.13, 22.178], [10.428, 1.019, 16.187], [4.389, 4.715, 22.657], [9.631, 2.608, 18.493], [4.39, 6.081, 24.131], [6.121, -0.387, 18.547], [9.638, 8.85, 22.37], [4.389, 3.274, 24.184], [4.365, -0.261, 20.467], [6.139, 8.848, 22.369], [6.179, 1.077, 20.039], [7.922, -0.29, 20.448], [9.647, 7.785, 18.635], [0.888, 0.834, 24.136], [7.872, 2.247, 20.316], [9.635, 6.402, 20.143], [2.638, 2.128, 23.762], [6.659, 6.806, 14.855], [7.887, 8.525, 24.186], [0.885, 8.526, 24.187], [9.283, 6.783, 15.713], [2.504, 7.788, 18.419], [2.694, 6.34, 20.017], [2.637, 7.378, 23.763], [4.389, 8.523, 24.185], [0.889, 3.276, 24.189], [6.369, 2.309, 18.311], [7.889, 0.833, 24.135], [4.516, 7.528, 19.91], [4.388, 0.832, 24.13], [2.639, 3.601, 22.372], [9.638, 0.879, 22.179], [6.139, 7.377, 23.759], [9.638, 7.377, 23.759], [7.978, 4.96, 20.463], [0.775, 4.336, 16.531], [0.908, 4.95, 20.51], [4.361, 9.639, 16.679], [8.195, 9.522, 16.741], [3.017, 4.231, 14.911], [4.413, 3.55, 18.2], [9.316, 2.951, 15.188], [5.864, 0.517, 16.217], [4.446, 2.23, 20.036], [6.406, 9.535, 14.669], [4.394, 2.273, 16.515], [8.149, 8.359, 14.621], [9.674, -0.162, 18.443], [1.88, 9.512, 14.795], [7.802, 7.517, 20.34], [0.543, 6.414, 16.778], [1.307, 8.597, 12.466], [1.879, 6.705, 15.371], [4.774, 5.041, 16.54], [0.855, 2.284, 20.316], [5.005, 7.868, 12.858]]}, "run_times": ["melt and quench of 2 cells with the learned potential PET-MAD, 64 runs (166 atoms): 2,533 to 7,048 s each on 4 vCPUs (AMD EPYC, Intel Xeon).", "r²SCAN relaxation, 128 runs (166 atoms): 292 to 1,799 s each on 16 vCPUs (AMD EPYC, Intel Xeon).", "HSE06 single point, 4 runs (166 atoms): 450 to 884 s each on 16 vCPUs (AMD EPYC, Intel Xeon)."]}